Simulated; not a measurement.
{"material": "amorphous Si₀.₇Al₀.₃O₁.₈₅ on monolayer MoS₂", "family": "amorphous insulators on monolayer channels", "design": {"channel": "MoS2", "host": "Si", "guest": "Al", "share": 0.3, "nitrogen": 0}, "what": "one periodic stack of amorphous Si₀.₇Al₀.₃O₁.₈₅ and monolayer MoS₂, with two interfaces", "formula": "Al14Mo12H8O89S24Si32", "method": "A stack is periodic, with one perfect trigonal prismatic sheet of 12 formula units between the two faces of a film of the insulator. The film was melted and quenched alone by the learned potential PET-MAD, with every mass set to 25 u, and four hydrogens on each face, which extra anions balance (two H₂O in an oxide). Restraints kept it within 21 Å, the anions apart, and each hydrogen on an anion near its face. That potential, with D3's dispersion, laid the sheet on the film and set the stack's height. Then r²SCAN+rVV10 relaxed its atoms for up to about eight steps at Γ, and r²SCAN at one other k-point lined up the sheet and the film's middle by the potentials at their atoms. The insulator's edges are medians over 6 cells of the glass alone, which PET-MAD quenched and r²SCAN relaxed. They are from PBE0 with 1/ε∞ of exact exchange, in one snapshot of PET-MAD's zero-point and 300 K vibrations. The sheet is cut from the 2H crystal, as r²SCAN+rVV10 relaxes that. Its edges are the free sheet's in HSE06, each moved as spin–orbit coupling moves r²SCAN's. The code is our DFT code, but for the crystal, the spin–orbit shifts and the glass's ε∞, which are VASP's.", "check_against_measurements": {"summary": "This method failed its check, against 20 barriers for holes by photoemission on MoS₂ and WS₂ of one or more layers. A change of insulator was 1.31 eV off (root mean square), where 0.5 was allowed and predicting no change gives 1.28. The values were 1.0 eV off, and the worst, one each of TiO₂ and ZnO, 2.5 eV. Three changes of channel on silica were 0.95 eV off, against 0.57. Six conduction edges by internal photoemission were from 0.4 eV too low to 1.4 eV too high. These figures are from before hydrogen was tethered to the anions in the melt. The channel's gap, which the barrier for electrons subtracts, is unchecked, as are the density, the permittivity and the bonds.", "properties": {}}, "caveats": ["The barriers rest on the dipoles of the film's faces, which the potential and the assumed amount of hydrogen set, and the standard errors leave that out. The potential feels no long-range field, and nothing keeps a film unpolarised. So a stack's barriers are for the film's middle, between faces whose own can differ by 2 eV. An insulator that is grown on a sheet may meet it quite differently, and its screening of the sheet's gap isn't included.", "A stack has a gap if r²SCAN gives it over 0.3 eV at its one k-point. The others are averaged in, and the mean is unsound if they are the majority.", "By our own rule, a cell is partly crystallised if its cations' strongest Bragg peak is over half a perfect crystal's. Glassy ones have 0.15 to 0.4 of it, and some lie between.", "The hybrid's gaps of these glasses can miss those of real films by about 2 eV either way. Silica's is 9.9 eV against a measured 8.9 (Afanas'ev and Stesmans, 2000).", "The quick quench leaves defects in some films, such as molecules of water, or silicon with under four anions."], "against_photoemission": "This very pair wasn't compared. In the check's SiO₂ on monolayer MoS₂, the insulator's conduction edge over the channel's valence edge is 1.41 eV above one group's measured value. In the check's SiO₂ on multilayer MoS₂, the insulator's conduction edge over the channel's valence edge is 0.97 eV above one group's measured value. This design may miss by another amount.", "this_stack": {"electron_barrier_ev": 2.738, "hole_barrier_ev": 4.104, "r2scan_gap_at_one_k_point_ev": 2.113}, "mean_of_all_stacks": {"electron_barrier_ev": 3.076, "hole_barrier_ev": 3.774, "percent_with_a_gap": 93.75}, "partly_crystallised": false, "strongest_bragg_peak_of_the_cations": 0.238, "closest_pair_across_without_hydrogen": {"atoms": "S–O", "angstrom": 3.0}, "hydrogens_on_no_anion": 0, "oxygens_with_two_or_more_hydrogens": 0, "silicons_with_under_four_anions": 0, "quench_ps": 14.1, "structure_from_learned_potential": {"lattice_angstrom": [[11.0, 0.0, 0.0], [-5.5, 9.526, 0.0], [0.0, 0.0, 28.11]], "sites_fractional": [["Mo", 0.1843, 0.6809, 0.0559], ["S", 0.8496, 0.3455, 0.0008], ["S", 0.8481, 0.3448, 0.1104], ["Mo", 0.3512, 0.0142, 0.0547], ["S", 0.0181, 0.6828, 0.0012], ["S", 0.0172, 0.681, 0.1113], ["Mo", 0.1836, 0.1803, 0.0554], ["S", 0.8506, 0.8474, 0.0003], ["S", 0.8497, 0.847, 0.1106], ["Mo", 0.3496, 0.513, 0.0556], ["S", 0.0166, 0.18, 0.0003], ["S", 0.0164, 0.1793, 0.1108], ["Mo", 0.517, 0.8469, 0.0551], ["S", 0.183, 0.5136, 0.0005], ["S", 0.1835, 0.5135, 0.1112], ["Mo", 0.5167, 0.3467, 0.0552], ["S", 0.1834, 0.0138, 1.0], ["S", 0.1867, 0.0157, 0.1104], ["Mo", 0.6833, 0.6801, 0.0552], ["S", 0.3495, 0.3472, 0.0], ["S", 0.3501, 0.3469, 0.1106], ["Mo", 0.8494, 0.0132, 0.0554], ["S", 0.5159, 0.6793, 0.0001], ["S", 0.5166, 0.6802, 0.1106], ["Mo", 0.6821, 0.1782, 0.0551], ["S", 0.3498, 0.8461, 0.9999], ["S", 0.352, 0.8492, 0.1103], ["Mo", 0.8505, 0.5138, 0.0556], ["S", 0.5171, 0.1803, 0.9995], ["S", 0.5169, 0.1805, 0.1104], ["Mo", 0.0178, 0.8484, 0.0559], ["S", 0.6846, 0.514, 0.9999], ["S", 0.684, 0.514, 0.1104], ["Mo", 0.0167, 0.3461, 0.0558], ["S", 0.6833, 0.0126, 0.9998], ["S", 0.6827, 0.0131, 0.1105], ["O", 0.8505, 0.4012, 0.6154], ["Al", 0.563, 0.9208, 0.345], ["Si", 0.9997, 0.5633, 0.856], ["Si", 0.8338, 0.2244, 0.3315], ["Si", 0.9551, 0.401, 0.5734], ["O", 0.8858, 0.2977, 0.2801], ["Si", 0.1608, 0.9604, 0.3885], ["O", 0.5167, 0.7394, 0.2314], ["O", 0.9095, 0.4107, 0.726], ["O", 0.309, 0.081, 0.3671], ["O", 0.585, 0.4911, 0.5115], ["Si", 0.708, 0.5924, 0.7668], ["O", 0.1397, 0.2733, 0.6547], ["O", 0.5505, 0.3232, 0.3667], ["O", 0.7923, 0.8375, 0.3697], ["O", 0.5843, 0.347, 0.5904], ["O", 0.8733, 0.343, 0.3713], ["O", 0.9925, 0.7033, 0.8413], ["O", 0.8953, 0.4253, 0.8259], ["O", 0.3065, 0.4077, 0.713], ["O", 0.3283, 0.5257, 0.6206], ["Si", 0.8494, 0.9624, 0.3307], ["Si", 0.251, 0.6862, 0.7987], ["Al", 0.404, 0.5125, 0.764], ["O", 0.1843, 0.9453, 0.6415], ["Al", 0.3291, 0.1911, 0.8042], ["Si", 0.699, 0.0141, 0.4535], ["O", 0.6168, 0.5887, 0.4101], ["O", 0.1932, 0.8787, 0.4307], ["O", 0.3826, 0.6978, 0.5491], ["Si", 0.3356, 0.6431, 0.3552], ["O", 0.1774, 0.9205, 0.7363], ["Si", 0.5349, 0.3419, 0.535], ["Si", 0.8866, 0.4435, 0.2662], ["O", 0.6048, 0.2643, 0.5067], ["O", 0.2955, 0.7418, 0.4702], ["O", 0.4805, 0.6585, 0.4699], ["O", 0.881, 0.3915, 0.5243], ["O", 0.2999, 0.6177, 0.3005], ["O", 0.2451, 0.4104, 0.5366], ["O", 0.264, 0.5219, 0.3923], ["Si", 0.2791, 0.9905, 0.688], ["O", 0.5736, 0.5934, 0.7468], ["O", 0.0646, 0.0192, 0.4122], ["Si", 0.669, 0.8672, 0.2415], ["O", 0.6973, 0.9, 0.3011], ["O", 0.3394, 0.3693, 0.4566], ["O", 0.1635, 0.6101, 0.8464], ["O", 0.3639, 0.2509, 0.5353], ["O", 0.9105, 0.4713, 0.2095], ["Si", 0.0786, 0.9825, 0.7527], ["Si", 0.7579, 0.3141, 0.4846], ["O", 0.1154, 0.5305, 0.5765], ["O", 0.3443, 0.6177, 0.7844], ["O", 0.0071, 0.5657, 0.2973], ["Si", 0.9044, 0.4868, 0.3988], ["O", 0.5347, 0.0574, 0.8587], ["Si", 0.8623, 0.6544, 0.6768], ["Si", 0.215, 0.746, 0.4232], ["Al", 0.5181, 0.5291, 0.4613], ["O", 0.5417, 0.4028, 0.2007], ["Al", 0.5252, 0.151, 0.7212], ["O", 0.6777, 0.4328, 0.773], ["O", 0.1836, 0.1537, 0.7681], ["O", 0.3992, 0.378, 0.8078], ["O", 0.7989, 0.8563, 0.2207], ["O", 0.1338, 0.6493, 0.757], ["Al", 0.6736, 0.4684, 0.3364], ["O", 0.1495, 0.5135, 0.6832], ["O", 0.0603, 0.2533, 0.4246], ["O", 0.9675, 0.2629, 0.5834], ["O", 0.754, 0.1769, 0.4654], ["O", 0.6388, 0.6006, 0.3196], ["Si", 0.6408, 0.6874, 0.3656], ["O", 0.5141, 0.7317, 0.359], ["O", 0.7472, 0.6713, 0.8184], ["O", 0.0036, 0.6409, 0.676], ["O", 0.8817, 0.777, 0.6432], ["O", 0.0749, 0.9439, 0.2134], ["O", 0.9043, 0.8539, 0.8864], ["O", 0.1117, 0.1474, 0.497], ["O", 0.6939, 0.1932, 0.7495], ["O", 0.0639, 0.6017, 0.4129], ["O", 0.5743, 0.917, 0.4917], ["Al", 0.7882, 0.3634, 0.7778], ["O", 0.9642, 0.5331, 0.9117], ["O", 0.2969, 0.3081, 0.3586], ["O", 0.8883, 0.1183, 0.3471], ["O", 0.3166, 0.7741, 0.3759], ["O", 0.2533, 0.7406, 0.2139], ["O", 0.4198, 0.9842, 0.6954], ["O", 0.0802, 0.8455, 0.3482], ["O", 0.843, 0.6814, 0.7325], ["Si", 0.4374, 0.7586, 0.4946], ["O", 0.8706, 0.1623, 0.6685], ["O", 0.7229, 0.5106, 0.6617], ["Si", 0.3914, 0.2408, 0.3452], ["O", 0.4133, 0.2505, 0.2884], ["O", 0.4634, 0.9098, 0.2888], ["Si", 0.9769, 0.1755, 0.6269], ["Si", 0.9389, 0.874, 0.2483], ["Si", 0.0526, 0.5603, 0.7114], ["O", 0.646, 0.2472, 0.6693], ["Al", 0.796, 0.2456, 0.6957], ["Al", 0.2133, 0.2115, 0.7039], ["O", 0.3394, 0.8561, 0.8062], ["Si", 0.0138, 0.1033, 0.4478], ["O", 0.9082, 0.7273, 0.2683], ["O", 0.7223, 0.4118, 0.2809], ["Si", 0.2382, 0.4451, 0.6658], ["O", 0.9745, 0.9065, 0.7952], ["Al", 0.5484, 0.3085, 0.2482], ["O", 0.6342, 0.981, 0.4005], ["Si", 0.3992, 0.0139, 0.8252], ["O", 0.3471, 0.1673, 0.6949], ["O", 0.5516, 0.1571, 0.2335], ["O", 0.6618, 0.1152, 0.3185], ["Si", 0.9047, 0.7831, 0.8364], ["O", 0.6766, 0.0153, 0.2279], ["Si", 0.2588, 0.2897, 0.507], ["Si", 0.6963, 0.3774, 0.6305], ["O", 0.2928, 0.0632, 0.8472], ["Al", 0.0238, 0.9408, 0.6417], ["Si", 0.2698, 0.5445, 0.5677], ["Al", 0.9744, 0.6936, 0.3195], ["Al", 0.3678, 0.7386, 0.2551], ["O", 0.8031, 0.4337, 0.4444], ["Al", 0.2298, 0.3557, 0.4042], ["O", 0.9663, 0.9813, 0.2929], ["O", 0.4463, 0.1352, 0.78], ["Si", 0.5881, 0.0597, 0.2632], ["O", 0.0448, 0.0324, 0.701], ["O", 0.8453, 0.0075, 0.4582], ["O", 0.8457, 0.5672, 0.3636], ["O", 0.9833, 0.0446, 0.6081], ["H", 0.5361, 0.4855, 0.2073], ["H", 0.0034, 0.5484, 0.2025], ["H", 0.1376, 0.0433, 0.2163], ["H", 0.214, 0.8006, 0.218], ["H", 0.9143, 0.4373, 0.9225], ["H", 0.4923, 0.4239, 0.8219], ["H", 0.8297, 0.8726, 0.8934], ["H", 0.5255, 0.0775, 0.8915]]}, "structure_after_r2scan": {"lattice_angstrom": [[11.0, 0.0, 0.0], [-5.5, 9.526, 0.0], [0.0, 0.0, 28.11]], "sites_fractional": [["Mo", 0.2273, 0.7088, 0.055], ["S", 0.893, 0.3739, 0.9998], ["S", 0.8937, 0.3741, 0.1096], ["Mo", 0.3941, 0.0421, 0.0546], ["S", 0.0618, 0.7102, 0.9998], ["S", 0.0604, 0.7087, 0.1107], ["Mo", 0.2272, 0.2086, 0.0542], ["S", 0.894, 0.8746, 0.9992], ["S", 0.8937, 0.8754, 0.1098], ["Mo", 0.3933, 0.5418, 0.0542], ["S", 0.0607, 0.2085, 0.9987], ["S", 0.0605, 0.208, 0.11], ["Mo", 0.5605, 0.8751, 0.0545], ["S", 0.2266, 0.5426, 0.9989], ["S", 0.2271, 0.5415, 0.1103], ["Mo", 0.5607, 0.3757, 0.0545], ["S", 0.2273, 0.0415, 0.999], ["S", 0.228, 0.0431, 0.1102], ["Mo", 0.7272, 0.7079, 0.0545], ["S", 0.3938, 0.3754, 0.9987], ["S", 0.3933, 0.3754, 0.1096], ["Mo", 0.8936, 0.0419, 0.0542], ["S", 0.5607, 0.7086, 0.9989], ["S", 0.5604, 0.7078, 0.1099], ["Mo", 0.7262, 0.2074, 0.0545], ["S", 0.3936, 0.8751, 0.9991], ["S", 0.3946, 0.8758, 0.1103], ["Mo", 0.8941, 0.5425, 0.0547], ["S", 0.5602, 0.2084, 0.999], ["S", 0.5607, 0.2094, 0.1102], ["Mo", 0.0612, 0.8757, 0.0549], ["S", 0.7278, 0.542, 0.999], ["S", 0.7273, 0.5418, 0.1104], ["Mo", 0.0611, 0.3749, 0.0544], ["S", 0.7263, 0.0412, 0.9988], ["S", 0.7273, 0.0414, 0.11], ["O", 0.8399, 0.3924, 0.6165], ["Al", 0.5593, 0.917, 0.344], ["Si", 0.9844, 0.5597, 0.8545], ["Si", 0.828, 0.219, 0.3307], ["Si", 0.9433, 0.3938, 0.5736], ["O", 0.8832, 0.2955, 0.28], ["Si", 0.151, 0.9531, 0.3891], ["O", 0.5043, 0.7327, 0.2311], ["O", 0.8944, 0.4033, 0.727], ["O", 0.301, 0.0728, 0.3687], ["O", 0.5738, 0.4833, 0.5118], ["Si", 0.6913, 0.579, 0.7682], ["O", 0.1307, 0.2663, 0.6539], ["O", 0.5411, 0.3172, 0.3706], ["O", 0.7836, 0.8305, 0.368], ["O", 0.5735, 0.3388, 0.5901], ["O", 0.8633, 0.3345, 0.3715], ["O", 0.9783, 0.696, 0.8346], ["O", 0.8843, 0.416, 0.8262], ["O", 0.2924, 0.4007, 0.7137], ["O", 0.3157, 0.5213, 0.6214], ["Si", 0.8416, 0.955, 0.3287], ["Si", 0.2385, 0.6802, 0.7994], ["Al", 0.3892, 0.5048, 0.7651], ["O", 0.1725, 0.9382, 0.6408], ["Al", 0.3176, 0.1867, 0.8061], ["Si", 0.6888, 0.0068, 0.4532], ["O", 0.6095, 0.5886, 0.4116], ["O", 0.1792, 0.8683, 0.4313], ["O", 0.3712, 0.6941, 0.55], ["Si", 0.3266, 0.6379, 0.3553], ["O", 0.1663, 0.9136, 0.7353], ["Si", 0.5226, 0.3336, 0.535], ["Si", 0.8802, 0.4403, 0.2672], ["O", 0.5907, 0.2548, 0.5063], ["O", 0.2827, 0.7328, 0.4708], ["O", 0.4667, 0.6486, 0.472], ["O", 0.8656, 0.3833, 0.5252], ["O", 0.2904, 0.6119, 0.3007], ["O", 0.2346, 0.4056, 0.5372], ["O", 0.2588, 0.5159, 0.3924], ["Si", 0.2686, 0.9835, 0.687], ["O", 0.5572, 0.5788, 0.7472], ["O", 0.0558, 0.0129, 0.4131], ["Si", 0.6575, 0.8596, 0.2403], ["O", 0.6883, 0.8927, 0.2999], ["O", 0.3292, 0.3627, 0.4571], ["O", 0.1488, 0.6043, 0.8467], ["O", 0.3515, 0.2446, 0.5362], ["O", 0.8997, 0.4701, 0.2108], ["Si", 0.0695, 0.9775, 0.7519], ["Si", 0.7445, 0.3052, 0.4846], ["O", 0.1031, 0.5245, 0.5765], ["O", 0.3346, 0.6137, 0.786], ["O", 0.0001, 0.5625, 0.2986], ["Si", 0.8931, 0.478, 0.3991], ["O", 0.5366, 0.0669, 0.8525], ["Si", 0.849, 0.6466, 0.678], ["Si", 0.2023, 0.7366, 0.4236], ["Al", 0.508, 0.5231, 0.4617], ["O", 0.5427, 0.4045, 0.2024], ["Al", 0.5125, 0.1457, 0.7207], ["O", 0.6632, 0.4204, 0.774], ["O", 0.1768, 0.1479, 0.7675], ["O", 0.3729, 0.3711, 0.8112], ["O", 0.7862, 0.8468, 0.2193], ["O", 0.1245, 0.6419, 0.7565], ["Al", 0.6619, 0.4579, 0.3376], ["O", 0.1293, 0.498, 0.6833], ["O", 0.0507, 0.2469, 0.4243], ["O", 0.9572, 0.2566, 0.5834], ["O", 0.7439, 0.1691, 0.4663], ["O", 0.6229, 0.5873, 0.3209], ["Si", 0.6309, 0.681, 0.3656], ["O", 0.5056, 0.7277, 0.3589], ["O", 0.7317, 0.6633, 0.819], ["O", 0.9908, 0.6336, 0.6768], ["O", 0.8695, 0.7724, 0.6461], ["O", 0.0582, 0.9129, 0.2122], ["O", 0.9006, 0.8645, 0.8811], ["O", 0.0999, 0.1432, 0.4976], ["O", 0.6799, 0.1834, 0.7492], ["O", 0.0523, 0.5904, 0.4142], ["O", 0.5635, 0.9095, 0.4914], ["Al", 0.7727, 0.3505, 0.7793], ["O", 0.942, 0.5465, 0.9097], ["O", 0.2861, 0.2975, 0.3591], ["O", 0.8808, 0.1109, 0.3458], ["O", 0.3029, 0.7649, 0.3765], ["O", 0.2401, 0.7353, 0.2148], ["O", 0.4092, 0.9782, 0.6952], ["O", 0.0691, 0.8398, 0.3484], ["O", 0.8267, 0.6673, 0.7339], ["Si", 0.4254, 0.7518, 0.495], ["O", 0.8624, 0.1588, 0.6691], ["O", 0.7115, 0.5042, 0.6609], ["Si", 0.3843, 0.233, 0.3471], ["O", 0.4141, 0.2467, 0.2908], ["O", 0.4557, 0.9048, 0.2888], ["Si", 0.966, 0.1688, 0.627], ["Si", 0.9237, 0.8592, 0.2471], ["Si", 0.0379, 0.5509, 0.712], ["O", 0.634, 0.2415, 0.6696], ["Al", 0.7837, 0.2391, 0.696], ["Al", 0.205, 0.2059, 0.7034], ["O", 0.3276, 0.8501, 0.8071], ["Si", 0.0036, 0.0971, 0.4479], ["O", 0.8863, 0.7145, 0.2708], ["O", 0.7153, 0.4032, 0.2831], ["Si", 0.2248, 0.4374, 0.666], ["O", 0.9604, 0.9013, 0.793], ["Al", 0.544, 0.3049, 0.2486], ["O", 0.6256, 0.9754, 0.4002], ["Si", 0.3898, 0.0101, 0.8243], ["O", 0.3386, 0.1617, 0.6937], ["O", 0.5448, 0.1529, 0.233], ["O", 0.6561, 0.1101, 0.3175], ["Si", 0.8915, 0.7782, 0.8341], ["O", 0.6673, 0.0088, 0.2272], ["Si", 0.248, 0.2847, 0.5073], ["Si", 0.6853, 0.3704, 0.6303], ["O", 0.2831, 0.0564, 0.8478], ["Al", 0.0123, 0.934, 0.6415], ["Si", 0.2586, 0.5399, 0.568], ["Al", 0.9624, 0.687, 0.3205], ["Al", 0.3556, 0.7322, 0.255], ["O", 0.7905, 0.4246, 0.4445], ["Al", 0.221, 0.3489, 0.4042], ["O", 0.9565, 0.9736, 0.2901], ["O", 0.4318, 0.1297, 0.7792], ["Si", 0.5793, 0.054, 0.2625], ["O", 0.0364, 0.0287, 0.7005], ["O", 0.8351, 0.0004, 0.4582], ["O", 0.8348, 0.5593, 0.3644], ["O", 0.9702, 0.037, 0.6081], ["H", 0.535, 0.486, 0.209], ["H", 0.992, 0.5458, 0.2024], ["H", 0.1091, 0.0098, 0.2027], ["H", 0.2022, 0.7969, 0.2175], ["H", 0.9128, 0.4607, 0.9271], ["H", 0.4289, 0.4207, 0.8386], ["H", 0.853, 0.822, 0.9106], ["H", 0.54, 0.0392, 0.8846]]}, "definitions": "The barrier for holes is the channel's valence edge less the insulator's, and that for electrons is the insulator's conduction edge less the channel's. By our own rule, the glass's valence edge passes over one filled level for every 20 anions, which in oxides usually puts it 0.2 to 0.7 eV under the highest, and with nitrogen can put it further. Its conduction edge passes over up to as many empty levels that are spread over fewer than ten atoms.", "run_times": ["r²SCAN and HSE06 on the channel in our DFT code, 2 runs (3 to 12 atoms): 8 to 30 s each on 16 vCPUs (AMD EPYC, Intel Xeon).", "melt, quench and vibrations of the glass with PET-MAD, 6 runs (114 atoms): 998 to 3,211 s each on 4 vCPUs (AMD EPYC, Intel Xeon).", "r²SCAN relaxation of the glass in our DFT code, 6 runs (114 atoms): 89 to 119 s each on 16 vCPUs (AMD EPYC).", "levels of the glass in our DFT code, once with HSE06 and twice with dielectric-dependent PBE0, 6 runs (114 atoms): 182 to 553 s each on 16 vCPUs (AMD EPYC).", "melt and quench of the film with PET-MAD, 16 runs (143 atoms): 2,276 to 3,042 s each on 4 vCPUs (AMD EPYC).", "relaxation of the sheet on the film with PET-MAD and D3, 16 runs (179 atoms): 385 to 2,686 s each on 4 vCPUs (AMD EPYC).", "r²SCAN+rVV10 relaxation of the stack in our DFT code, 16 runs (179 atoms): 62 to 176 s each on 16 vCPUs (AMD EPYC, Intel Xeon)."]}